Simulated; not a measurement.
{"formula": "KPu(AsO4)2", "space_group": "C2/m", "property": "effective masses", "method": {"name": "r²SCAN without spin–orbit coupling or phonons, as the bare bands' conductivity masses, averaged over each edge's carriers at 300 K", "program": "The DFT code and BoltzTraP2 26.3.1"}, "notes": ["A carrier's mass is the harmonic mean over directions.", "The distance to the next band is the least at one k-point, among the states within 0.1 eV of the edge.", "A density-of-states mass is that of one band with both spins which would hold as many carriers.", "The moments are held in their order, which a real crystal may have lost at 300 K. Another order, even of nearly the same energy, can halve or double a heavy mass.", "Values are capped at 50 mₑ. A heavier mass is only rough, and the interpolation's noise can make it far too light.", "In reality an actinide's 5f bands are much changed by spin–orbit coupling and by correlation, which are left out, so the figures for any edge that is made of them are only a rough guide.", "Coordinates of k are in the reciprocal axes of the conventional cell.", "The remaining notes are on the crystal's structure and ground state.", "A partly filled 5f shell has several states in r²SCAN, and a calculation can end in one that is up to 0.1 eV per atom above the lowest, with another gap and another ranking of the magnetic orders. An order of the 5f electrons can distort a crystal far more here than it really does: in our tests it strained a cubic one by 3.5%.", "r²SCAN puts the filled 5f levels of plutonium too high and the empty ones too low, so the real gap may be much wider than r²SCAN's, as it was by 1.5 to 2 eV in our tests of three dioxides.", "r²SCAN can choose the wrong magnetic order, or give one to a crystal that really has none."], "caution": "Some of these results are doubtful; see the notes after them.", "values": {"electron_mass_mₑ": 25, "electron_masses_by_direction_mₑ": {"along b": 11, "along a": 35, "along c": "over 50"}, "electron_density_of_states_mass_mₑ": 16, "effective_density_of_conduction_states_at_300_K_per_cm3": 1.6e+21, "conduction_bottom_at": "zone-boundary point k = (0.5, 0.5, 0)", "distance_to_the_next_conduction_band_of_its_spin_eV": 0.1, "distance_to_the_conduction_bottom_of_the_other_spin_eV": 0.93, "hole_mass_mₑ": 3.4, "hole_masses_by_direction_mₑ": {"along b": 1.8, "normal to the bc plane": 3.1, "along c": "over 50"}, "hole_density_of_states_mass_mₑ": 2.4, "effective_density_of_valence_states_at_300_K_per_cm3": 9.6e+19, "valence_top_at": "Γ", "distance_to_the_next_valence_band_of_its_spin_eV": 0.22, "distance_to_the_valence_top_of_the_other_spin_eV": 0.39}, "structure": {"cell": {"a": 9.526, "b": 5.602, "c": 8.387, "beta": 92.07}, "sites": [["K", "2a", 0, 0, 0], ["Pu", "2c", 0, 0, 0.5], ["As", "4i", 0.3151, 0, 0.2731], ["O", "4i", 0.137, 0, 0.3008], ["O", "4i", 0.3505, 0, 0.0848], ["O", "8j", 0.1237, 0.258, 0.6221]], "relaxed_in": "r²SCAN", "starting_structure": "a calculated one from the Alexandria database"}, "ground_state": {"method": "r²SCAN", "program": "dft", "energy_above_hull_meV_per_atom": 89, "magnetic_order": "ferromagnetic", "kind_of_order_is_decided_in_this_method": false}, "notes_on_the_results": {"notes": ["Electrons, whose edge lies at the zone-boundary point k = (0.5, 0.5, 0): 10.9 mₑ along b, 35.4 along a and 1100 along c, with a harmonic mean of 24.8. Their density-of-states mass, that of one band with both spins which would hold as many carriers as all their valleys do, is 15.7 mₑ. At the edge's own wavevector, the next band of its spin lies 0.14 eV higher. Among the states within 0.1 eV of the edge, that vertical distance falls to about 0.10 eV. The other spin's edge lies about 0.93 eV higher.", "Holes, whose edge lies at Γ: 1.79 mₑ along b, 3.14 normal to the bc plane and 55 along c, with a harmonic mean of 3.35. Their density-of-states mass, that of one band with both spins which would hold as many carriers as all their valleys do, is 2.45 mₑ. At the edge's own wavevector, the next band of its spin lies 0.33 eV lower. Among the states within 0.1 eV of the edge, that vertical distance falls to about 0.22 eV. The other spin's edge lies about 0.39 eV lower.", "HSE06 puts the conduction bottom at zone-boundary point k = (0.5, 0.5, −0.5), so the electrons' masses may differ from these.", "HSE06 puts the valence top at zone-boundary point k = (0.5, 0.5, −0.5), so the holes' masses may differ from these.", "The gap of these bands, 0.88 eV, is well under HSE06's, 2.28, so their edges may be other states than the real ones, or have other shapes.", "The remaining notes are on the crystal's structure and ground state.", "The crystal's relaxation began in space group P-3m1 with 12 atoms in the primitive cell, and didn't keep that symmetry.", "The ground state's moments on plutonium are the spins alone, without the orbital moments that spin–orbit coupling brings. The real moments on plutonium, and their order, may be quite different, or they may vanish.", "The magnetic order is undecided, since an order that lay near or below parallel spins in rougher runs has no final run on this structure."], "on_the_method": {"known_error": "We have no test on magnets or on bands as narrow as its electrons' and holes', whose masses depend strongly on the functional, and whose real carriers often hop as small polarons."}}, "run_times": {"this_property": ["r²SCAN single point with band energies, 5 runs (12 atoms, 180 k-points, spin-polarised): from 22 s (bands at 72 k-points) to 83 s (bands at 320 k-points) on 16 vCPUs, summing to 4.4 min.", "BoltzTraP2, band interpolation and Boltzmann transport (12 atoms, 6 bands, 592 irreducible k-points): 8 s on 4 vCPUs (AMD EPYC).", "Together these used 71 vCPU-minutes."]}}